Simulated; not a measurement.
{"material": "amorphous B₀.₈Ti₀.₂O₁.₆ on 4H-SiC", "family": "amorphous insulators on GaN and silicon carbide", "design": {"channel": "4H-SiC", "host": "B", "guest": "Ti", "share": 0.2, "nitrogen": 0}, "what": "one periodic stack of amorphous B₀.₈Ti₀.₂O₁.₆ and 4H-SiC(0001), with two interfaces", "formula": "Ti9B36C120H24O84Si120", "method": "Quenched from the melt with the learned potential PET-MAD, and partly relaxed in r²SCAN with the channel's inner planes held. The barriers use this stack's line-up, HSE06 edges for the channel, and dielectric-dependent PBE0 edges for the vibrating glass. The channel is two mirrored halves, whose backs are capped with hydrogen and face each other across a gap.", "check_against_measurements": {"summary": "Barriers for holes were compared with 18 photoemission values from three groups, mostly of simple oxides on GaN. A change of insulator within one group's values was 0.63 eV off, against 1.03 eV for predicting no change, but among the metal oxides alone it was hardly better than predicting no change. Barriers for electrons failed the same check (1.6 eV off, no better than no change), and oxynitrides, the interface's own dipole and the other properties are unchecked.", "properties": {"barrier for holes": {"bar": "missed, with an error in a change of 0.63 eV, where 0.5 was allowed and predicting no change gives 1.03", "least_change_taken_as_resolved": "0.65 eV"}}, "failed": {"barrier for electrons": "an error in a change of 1.63 eV, against a bar of 0.50 and 1.60 for predicting no change"}}, "known_limit": "Against 12 measured cases on GaN and SiC, ten of this method's conduction edges were within about 0.8 eV, as often high as low. MgO's was about 3 eV too low, and that of an oxide of Al and Ti 1.5 eV too high. So a change in the barrier for electrons between insulators was no better than predicting none.", "caveats": ["By our own rule, a cell is partly crystallised if its cations' strongest Bragg peak is over half a perfect crystal's. Glassy ones have 0.15 to 0.4 of it, and some lie between.", "The hybrid's gaps of these glasses can miss those of real films by about 2 eV either way. Silica's is 9.9 eV against a measured 8.9 (Afanas'ev and Stesmans, 2000), and MgO's barriers on GaN are 2.3 eV for holes and 0.1 for electrons, against a measured 1.2 and 2.8 (Supardan and colleagues, 2019)."], "quench_ps": 13.8, "partly_crystallised": false, "strongest_bragg_peak_of_the_cations": 0.156, "barriers_ev": {"electrons": 2.048, "holes": 2.207}, "r2scan_gap_at_one_k_point_ev": 1.994, "largest_force_left_ev_angstrom": 0.109, "structure_from_learned_potential": {"lattice_angstrom": [[9.228, 5.328, 0.0], [-9.228, 5.328, 0.0], [0.0, 0.0, 46.964]], "sites_fractional": [["Si", 0.9962, 0.5002, 0.5855], ["Si", 0.1635, 0.8374, 0.5843], ["Si", 0.9942, 0.0032, 0.5811], ["Si", 0.1671, 0.3327, 0.5833], ["Si", 0.3375, 0.6756, 0.584], ["Si", 0.3266, 0.1709, 0.5828], ["Si", 0.5043, 0.5103, 0.5834], ["Si", 0.6711, 0.8416, 0.582], ["Si", 0.4986, 0.9984, 0.5805], ["Si", 0.6569, 0.329, 0.5851], ["Si", 0.8255, 0.668, 0.5833], ["Si", 0.8315, 0.17, 0.5819], ["C", 0.1647, 0.6691, 0.5721], ["C", 0.3305, 0.0034, 0.5705], ["C", 0.1629, 0.1675, 0.5685], ["C", 0.3333, 0.5046, 0.5717], ["C", 0.5012, 0.834, 0.5684], ["C", 0.4969, 0.3375, 0.5709], ["C", 0.6663, 0.672, 0.5685], ["C", 0.8318, 0.0057, 0.5679], ["C", 0.6637, 0.1692, 0.5697], ["C", 0.8277, 0.4987, 0.5723], ["C", 0.996, 0.8331, 0.5707], ["C", 0.0016, 0.3378, 0.5708], ["Si", 0.1661, 0.6669, 0.5307], ["Si", 0.3322, 0.0004, 0.5299], ["Si", 0.166, 0.1669, 0.5291], ["Si", 0.3335, 0.5012, 0.5304], ["Si", 0.5003, 0.8328, 0.5291], ["Si", 0.4998, 0.3342, 0.5302], ["Si", 0.6665, 0.6675, 0.5292], ["Si", 0.8329, 0.001, 0.5288], ["Si", 0.6663, 0.1675, 0.5296], ["Si", 0.8321, 0.4993, 0.5307], ["Si", 0.9993, 0.8328, 0.53], ["Si", 0.0007, 0.3345, 0.5302], ["C", 0.1667, 0.5, 0.5166], ["C", 0.3333, 0.8333, 0.5166], ["C", 0.1667, 1.0, 0.5166], ["C", 0.3333, 0.3333, 0.5166], ["C", 0.5, 0.6667, 0.5166], ["C", 0.5, 0.1667, 0.5166], ["C", 0.6667, 0.5, 0.5166], ["C", 0.8333, 0.8333, 0.5166], ["C", 0.6667, 1.0, 0.5166], ["C", 0.8333, 0.3333, 0.5166], ["C", 0.0, 0.6667, 0.5166], ["C", 0.0, 0.1667, 0.5166], ["Si", 0.1667, 0.5, 0.4763], ["Si", 0.3333, 0.8333, 0.4763], ["Si", 0.1667, 1.0, 0.4763], ["Si", 0.3333, 0.3333, 0.4763], ["Si", 0.5, 0.6667, 0.4763], ["Si", 0.5, 0.1667, 0.4763], ["Si", 0.6667, 0.5, 0.4763], ["Si", 0.8333, 0.8333, 0.4763], ["Si", 0.6667, 1.0, 0.4763], ["Si", 0.8333, 0.3333, 0.4763], ["Si", 0.0, 0.6667, 0.4763], ["Si", 0.0, 0.1667, 0.4763], ["C", 0.1667, 0.6667, 0.4629], ["C", 0.3333, 0.0, 0.4629], ["C", 0.1667, 0.1667, 0.4629], ["C", 0.3333, 0.5, 0.4629], ["C", 0.5, 0.8333, 0.4629], ["C", 0.5, 0.3333, 0.4629], ["C", 0.6667, 0.6667, 0.4629], ["C", 0.8333, 0.0, 0.4629], ["C", 0.6667, 0.1667, 0.4629], ["C", 0.8333, 0.5, 0.4629], ["C", 0.0, 0.8333, 0.4629], ["C", 0.0, 0.3333, 0.4629], ["Si", 0.1667, 0.6667, 0.4227], ["Si", 0.3333, 0.0, 0.4227], ["Si", 0.1667, 0.1667, 0.4227], ["Si", 0.3333, 0.5, 0.4227], ["Si", 0.5, 0.8333, 0.4227], ["Si", 0.5, 0.3333, 0.4227], ["Si", 0.6667, 0.6667, 0.4227], ["Si", 0.8333, 0.0, 0.4227], ["Si", 0.6667, 0.1667, 0.4227], ["Si", 0.8333, 0.5, 0.4227], ["Si", 0.0, 0.8333, 0.4227], ["Si", 0.0, 0.3333, 0.4227], ["C", 1.0, 0.5, 0.4094], ["C", 0.1667, 0.8333, 0.4094], ["C", 0.0, 0.0, 0.4094], ["C", 0.1667, 0.3333, 0.4094], ["C", 0.3333, 0.6667, 0.4094], ["C", 0.3333, 0.1667, 0.4094], ["C", 0.5, 0.5, 0.4094], ["C", 0.6667, 0.8333, 0.4094], ["C", 0.5, 1.0, 0.4094], ["C", 0.6667, 0.3333, 0.4094], ["C", 0.8333, 0.6667, 0.4094], ["C", 0.8333, 0.1667, 0.4094], ["Si", 1.0, 0.5, 0.3691], ["Si", 0.1667, 0.8333, 0.3691], ["Si", 0.0, 0.0, 0.3691], ["Si", 0.1667, 0.3333, 0.3691], ["Si", 0.3333, 0.6667, 0.3691], ["Si", 0.3333, 0.1667, 0.3691], ["Si", 0.5, 0.5, 0.3691], ["Si", 0.6667, 0.8333, 0.3691], ["Si", 0.5, 1.0, 0.3691], ["Si", 0.6667, 0.3333, 0.3691], ["Si", 0.8333, 0.6667, 0.3691], ["Si", 0.8333, 0.1667, 0.3691], ["C", 0.1667, 0.6667, 0.3556], ["C", 0.3333, 0.0, 0.3556], ["C", 0.1667, 0.1667, 0.3556], ["C", 0.3333, 0.5, 0.3556], ["C", 0.5, 0.8333, 0.3556], ["C", 0.5, 0.3333, 0.3556], ["C", 0.6667, 0.6667, 0.3556], ["C", 0.8333, 0.0, 0.3556], ["C", 0.6667, 0.1667, 0.3556], ["C", 0.8333, 0.5, 0.3556], ["C", 0.0, 0.8333, 0.3556], ["C", 0.0, 0.3333, 0.3556], ["H", 0.1667, 0.6667, 0.3328], ["H", 0.3333, 0.0, 0.3328], ["H", 0.1667, 0.1667, 0.3328], ["H", 0.3333, 0.5, 0.3328], ["H", 0.5, 0.8333, 0.3328], ["H", 0.5, 0.3333, 0.3328], ["H", 0.6667, 0.6667, 0.3328], ["H", 0.8333, 0.0, 0.3328], ["H", 0.6667, 0.1667, 0.3328], ["H", 0.8333, 0.5, 0.3328], ["H", 0.0, 0.8333, 0.3328], ["H", 0.0, 0.3333, 0.3328], ["Si", 0.0082, 0.5052, 0.9995], ["Si", 0.1746, 0.8378, 0.0009], ["Si", 0.9977, 0.9916, 0.0003], ["Si", 0.1648, 0.3294, 0.0013], ["Si", 0.3311, 0.6649, 0.0002], ["Si", 0.327, 0.1704, 0.0005], ["Si", 0.5037, 0.4996, 0.9992], ["Si", 0.6715, 0.844, 0.9979], ["Si", 0.4952, 0.001, 0.9998], ["Si", 0.663, 0.3359, 0.9989], ["Si", 0.8385, 0.6717, 0.9997], ["Si", 0.8337, 0.1657, 0.0005], ["C", 0.1696, 0.6699, 0.0145], ["C", 0.3343, 0.0067, 0.014], ["C", 0.1605, 0.1623, 0.0144], ["C", 0.3348, 0.4987, 0.0126], ["C", 0.5003, 0.8344, 0.012], ["C", 0.4978, 0.3332, 0.0138], ["C", 0.6687, 0.6718, 0.0114], ["C", 0.8358, 0.0008, 0.0139], ["C", 0.6657, 0.1682, 0.0119], ["C", 0.8351, 0.5009, 0.0115], ["C", 0.0044, 0.832, 0.0142], ["C", 1.0, 0.3346, 0.013], ["Si", 0.167, 0.6673, 0.054], ["Si", 0.3336, 0.0016, 0.0539], ["Si", 0.1652, 0.1654, 0.0541], ["Si", 0.334, 0.4998, 0.0534], ["Si", 0.5003, 0.8335, 0.053], ["Si", 0.4995, 0.333, 0.0537], ["Si", 0.6669, 0.668, 0.0528], ["Si", 0.8338, 0.9998, 0.0537], ["Si", 0.6661, 0.1671, 0.053], ["Si", 0.8337, 0.5002, 0.0529], ["Si", 0.0009, 0.833, 0.054], ["Si", 0.9999, 0.3335, 0.0535], ["C", 0.1667, 0.5, 0.0669], ["C", 0.3333, 0.8333, 0.0669], ["C", 0.1667, 1.0, 0.0669], ["C", 0.3333, 0.3333, 0.0669], ["C", 0.5, 0.6667, 0.0669], ["C", 0.5, 0.1667, 0.0669], ["C", 0.6667, 0.5, 0.0669], ["C", 0.8333, 0.8333, 0.0669], ["C", 0.6667, 1.0, 0.0669], ["C", 0.8333, 0.3333, 0.0669], ["C", 0.0, 0.6667, 0.0669], ["C", 0.0, 0.1667, 0.0669], ["Si", 0.1667, 0.5, 0.1072], ["Si", 0.3333, 0.8333, 0.1072], ["Si", 0.1667, 1.0, 0.1072], ["Si", 0.3333, 0.3333, 0.1072], ["Si", 0.5, 0.6667, 0.1072], ["Si", 0.5, 0.1667, 0.1072], ["Si", 0.6667, 0.5, 0.1072], ["Si", 0.8333, 0.8333, 0.1072], ["Si", 0.6667, 1.0, 0.1072], ["Si", 0.8333, 0.3333, 0.1072], ["Si", 0.0, 0.6667, 0.1072], ["Si", 0.0, 0.1667, 0.1072], ["C", 0.1667, 0.6667, 0.1207], ["C", 0.3333, 0.0, 0.1207], ["C", 0.1667, 0.1667, 0.1207], ["C", 0.3333, 0.5, 0.1207], ["C", 0.5, 0.8333, 0.1207], ["C", 0.5, 0.3333, 0.1207], ["C", 0.6667, 0.6667, 0.1207], ["C", 0.8333, 0.0, 0.1207], ["C", 0.6667, 0.1667, 0.1207], ["C", 0.8333, 0.5, 0.1207], ["C", 0.0, 0.8333, 0.1207], ["C", 0.0, 0.3333, 0.1207], ["Si", 0.1667, 0.6667, 0.1608], ["Si", 0.3333, 0.0, 0.1608], ["Si", 0.1667, 0.1667, 0.1608], ["Si", 0.3333, 0.5, 0.1608], ["Si", 0.5, 0.8333, 0.1608], ["Si", 0.5, 0.3333, 0.1608], ["Si", 0.6667, 0.6667, 0.1608], ["Si", 0.8333, 0.0, 0.1608], ["Si", 0.6667, 0.1667, 0.1608], ["Si", 0.8333, 0.5, 0.1608], ["Si", 0.0, 0.8333, 0.1608], ["Si", 0.0, 0.3333, 0.1608], ["C", 1.0, 0.5, 0.1741], ["C", 0.1667, 0.8333, 0.1741], ["C", 0.0, 0.0, 0.1741], ["C", 0.1667, 0.3333, 0.1741], ["C", 0.3333, 0.6667, 0.1741], ["C", 0.3333, 0.1667, 0.1741], ["C", 0.5, 0.5, 0.1741], ["C", 0.6667, 0.8333, 0.1741], ["C", 0.5, 1.0, 0.1741], ["C", 0.6667, 0.3333, 0.1741], ["C", 0.8333, 0.6667, 0.1741], ["C", 0.8333, 0.1667, 0.1741], ["Si", 1.0, 0.5, 0.2144], ["Si", 0.1667, 0.8333, 0.2144], ["Si", 0.0, 0.0, 0.2144], ["Si", 0.1667, 0.3333, 0.2144], ["Si", 0.3333, 0.6667, 0.2144], ["Si", 0.3333, 0.1667, 0.2144], ["Si", 0.5, 0.5, 0.2144], ["Si", 0.6667, 0.8333, 0.2144], ["Si", 0.5, 1.0, 0.2144], ["Si", 0.6667, 0.3333, 0.2144], ["Si", 0.8333, 0.6667, 0.2144], ["Si", 0.8333, 0.1667, 0.2144], ["C", 0.1667, 0.6667, 0.2279], ["C", 0.3333, 0.0, 0.2279], ["C", 0.1667, 0.1667, 0.2279], ["C", 0.3333, 0.5, 0.2279], ["C", 0.5, 0.8333, 0.2279], ["C", 0.5, 0.3333, 0.2279], ["C", 0.6667, 0.6667, 0.2279], ["C", 0.8333, 0.0, 0.2279], ["C", 0.6667, 0.1667, 0.2279], ["C", 0.8333, 0.5, 0.2279], ["C", 0.0, 0.8333, 0.2279], ["C", 0.0, 0.3333, 0.2279], ["H", 0.1667, 0.6667, 0.2507], ["H", 0.3333, 0.0, 0.2507], ["H", 0.1667, 0.1667, 0.2507], ["H", 0.3333, 0.5, 0.2507], ["H", 0.5, 0.8333, 0.2507], ["H", 0.5, 0.3333, 0.2507], ["H", 0.6667, 0.6667, 0.2507], ["H", 0.8333, 0.0, 0.2507], ["H", 0.6667, 0.1667, 0.2507], ["H", 0.8333, 0.5, 0.2507], ["H", 0.0, 0.8333, 0.2507], ["H", 0.0, 0.3333, 0.2507], ["O", 0.3605, 0.7109, 0.6188], ["O", 0.325, 0.8165, 0.8063], ["O", 0.306, 0.1794, 0.6175], ["B", 0.2189, 0.225, 0.6317], ["O", 0.1179, 0.7883, 0.7166], ["O", 0.0214, 0.886, 0.6541], ["O", 0.8989, 0.9124, 0.6926], ["O", 0.8362, 0.9666, 0.7373], ["B", 0.7058, 0.585, 0.8266], ["O", 0.9785, 0.3663, 0.9098], ["O", 0.1853, 0.5888, 0.9228], ["O", 0.2599, 0.9797, 0.6635], ["B", 0.8615, 0.9806, 0.7664], ["O", 0.829, 0.1483, 0.9659], ["B", 0.1721, 0.1631, 0.7301], ["Ti", 0.2979, 0.9295, 0.7295], ["O", 0.8998, 0.3166, 0.6578], ["O", 0.0445, 0.5186, 0.9655], ["O", 0.5201, 0.3583, 0.6591], ["O", 0.4016, 0.8395, 0.7174], ["O", 0.305, 0.0814, 0.8846], ["O", 0.1599, 0.3345, 0.8323], ["O", 0.1672, 0.846, 0.6194], ["O", 0.3676, 0.2649, 0.8222], ["O", 0.1842, 0.2162, 0.9234], ["B", 0.3831, 0.1732, 0.8056], ["O", 0.6411, 0.0267, 0.7085], ["B", 0.4209, 0.8478, 0.6301], ["O", 0.4667, 0.9915, 0.9654], ["O", 0.4872, 0.1189, 0.7248], ["O", 0.8352, 0.0418, 0.9234], ["B", 0.5063, 0.6364, 0.7856], ["O", 0.6429, 0.3469, 0.9644], ["O", 0.349, 0.6048, 0.8508], ["O", 0.6929, 0.8552, 0.6165], ["O", 0.6301, 0.6515, 0.774], ["O", 0.3126, 0.499, 0.745], ["B", 0.8826, 0.2009, 0.797], ["B", 0.5346, 0.8821, 0.7063], ["O", 0.3117, 0.0285, 0.8121], ["B", 0.946, 0.8264, 0.9511], ["O", 0.4091, 0.5127, 0.7989], ["O", 0.1631, 0.3084, 0.9665], ["B", 0.3432, 0.7237, 0.7887], ["O", 0.1131, 0.5463, 0.8741], ["Ti", 0.3625, 0.4251, 0.8343], ["O", 0.6311, 0.3087, 0.6199], ["B", 0.335, 0.9368, 0.9516], ["O", 0.8731, 0.3192, 0.7874], ["B", 0.0071, 0.6696, 0.7289], ["Ti", 0.1004, 0.0444, 0.6865], ["O", 0.856, 0.0956, 0.7777], ["B", 0.2625, 0.9585, 0.8998], ["O", 0.4586, 0.3903, 0.738], ["B", 0.0269, 0.2404, 0.8421], ["O", 0.9865, 0.8241, 0.924], ["O", 0.5171, 0.1355, 0.6575], ["Ti", 0.8137, 0.6904, 0.7706], ["B", 0.6229, 0.1304, 0.722], ["O", 0.8203, 0.6337, 0.8113], ["O", 0.7955, 0.6711, 0.6182], ["B", 0.199, 0.5155, 0.7549], ["O", 0.5917, 0.5381, 0.8403], ["B", 0.2149, 0.2314, 0.9524], ["Ti", 0.8863, 0.4182, 0.7555], ["B", 0.1772, 0.5841, 0.9511], ["O", 0.7281, 0.2586, 0.7335], ["B", 0.0333, 0.7419, 0.9084], ["O", 0.8597, 0.6975, 0.9652], ["O", 0.1519, 0.8272, 0.8915], ["B", 0.7837, 0.0217, 0.9503], ["B", 0.9219, 0.4448, 0.6465], ["O", 0.9814, 0.6425, 0.7575], ["B", 0.6632, 0.6373, 0.6304], ["O", 0.3083, 0.6499, 0.9658], ["O", 0.2241, 0.617, 0.7754], ["O", 0.2979, 0.1796, 0.9654], ["O", 0.9729, 0.5966, 0.9086], ["O", 0.4809, 0.7507, 0.7839], ["B", 0.3994, 0.002, 0.6598], ["O", 0.9862, 0.4959, 0.6203], ["O", 0.6798, 0.7058, 0.6572], ["B", 0.8627, 0.1908, 0.6438], ["O", 0.4917, 0.9732, 0.6145], ["B", 0.2348, 0.5785, 0.8631], ["O", 0.9072, 0.1882, 0.825], ["O", 0.2846, 0.9238, 0.7664], ["O", 0.533, 0.5437, 0.6182], ["O", 0.5063, 0.5352, 0.6873], ["O", 0.5712, 0.7889, 0.6921], ["B", 0.145, 0.8979, 0.6443], ["B", 0.5712, 0.4533, 0.681], ["Ti", 0.5628, 0.3075, 0.7501], ["O", 0.876, 0.5228, 0.6619], ["O", 0.178, 0.1838, 0.6585], ["O", 0.8537, 0.0733, 0.6572], ["O", 0.9787, 0.0085, 0.6151], ["B", 0.5537, 0.2663, 0.6451], ["O", 0.3599, 0.3734, 0.8744], ["B", 0.5588, 0.3939, 0.9505], ["O", 0.7278, 0.4617, 0.7622], ["Ti", 0.849, 0.9132, 0.6442], ["O", 0.4746, 0.2186, 0.7819], ["O", 0.6905, 0.4751, 0.6961], ["Ti", 0.9905, 0.2093, 0.9074], ["B", 0.3327, 0.3835, 0.7466], ["O", 0.8324, 0.7429, 0.7306], ["O", 0.2195, 0.2452, 0.7539], ["O", 0.9912, 0.9602, 0.9653], ["O", 0.5146, 0.4815, 0.9646], ["B", 0.0583, 0.5265, 0.9046], ["O", 0.2032, 0.8547, 0.966], ["O", 0.5119, 0.3506, 0.9238], ["B", 0.3058, 0.9222, 0.7956], ["O", 0.0048, 0.19, 0.8702], ["O", 0.8938, 0.8869, 0.7799], ["B", 0.5779, 0.6775, 0.6804], ["O", 0.3411, 0.9707, 0.924], ["Ti", 0.3553, 0.2586, 0.8998], ["B", 0.8513, 0.87, 0.7207], ["O", 0.8248, 0.1787, 0.6159], ["O", 0.2157, 0.0643, 0.7205], ["O", 0.1782, 0.3144, 0.6179], ["O", 0.9242, 0.5448, 0.7119], ["O", 0.6959, 0.8862, 0.9633], ["O", 0.0635, 0.4403, 0.7442], ["O", 0.4041, 0.8744, 0.6579], ["B", 0.8309, 0.5138, 0.6897], ["O", 0.0871, 0.1754, 0.7102]]}, "structure_after_r2scan": {"lattice_angstrom": [[9.228, 5.328, 0.0], [-9.228, 5.328, 0.0], [0.0, 0.0, 46.964]], "sites_fractional": [["Si", 0.9969, 0.497, 0.5859], ["Si", 0.163, 0.8346, 0.5845], ["Si", 0.9956, 0.001, 0.5804], ["Si", 0.1673, 0.3296, 0.5839], ["Si", 0.3374, 0.6727, 0.5843], ["Si", 0.3274, 0.1686, 0.5831], ["Si", 0.5044, 0.5061, 0.5835], ["Si", 0.6707, 0.8381, 0.5818], ["Si", 0.4983, 0.9955, 0.5812], ["Si", 0.6572, 0.3252, 0.5852], ["Si", 0.8264, 0.6645, 0.5828], ["Si", 0.8319, 0.1661, 0.5826], ["C", 0.1646, 0.6665, 0.5723], ["C", 0.3308, 0.0011, 0.5708], ["C", 0.1642, 0.1659, 0.5684], ["C", 0.3335, 0.502, 0.5721], ["C", 0.5009, 0.8318, 0.5685], ["C", 0.4976, 0.3345, 0.5709], ["C", 0.6661, 0.6687, 0.5685], ["C", 0.832, 0.0031, 0.5679], ["C", 0.6643, 0.1658, 0.5701], ["C", 0.8286, 0.4956, 0.5724], ["C", 0.9964, 0.8307, 0.5704], ["C", 0.0014, 0.3346, 0.5712], ["Si", 0.1661, 0.6663, 0.5308], ["Si", 0.3323, 0.0002, 0.5301], ["Si", 0.1663, 0.1667, 0.5292], ["Si", 0.3335, 0.5007, 0.5306], ["Si", 0.5004, 0.8326, 0.5292], ["Si", 0.4998, 0.3337, 0.5303], ["Si", 0.6664, 0.667, 0.5292], ["Si", 0.8328, 0.0006, 0.5289], ["Si", 0.6663, 0.1667, 0.5299], ["Si", 0.8322, 0.4986, 0.5308], ["Si", 0.9993, 0.8323, 0.5299], ["Si", 0.0007, 0.3337, 0.5304], ["C", 0.1667, 0.5, 0.5166], ["C", 0.3333, 0.8333, 0.5166], ["C", 0.1667, 1.0, 0.5166], ["C", 0.3333, 0.3333, 0.5166], ["C", 0.5, 0.6667, 0.5166], ["C", 0.5, 0.1667, 0.5166], ["C", 0.6667, 0.5, 0.5166], ["C", 0.8333, 0.8333, 0.5166], ["C", 0.6667, 1.0, 0.5166], ["C", 0.8333, 0.3333, 0.5166], ["C", 0.0, 0.6667, 0.5166], ["C", 0.0, 0.1667, 0.5166], ["Si", 0.1667, 0.5, 0.4763], ["Si", 0.3333, 0.8333, 0.4763], ["Si", 0.1667, 1.0, 0.4763], ["Si", 0.3333, 0.3333, 0.4763], ["Si", 0.5, 0.6667, 0.4763], ["Si", 0.5, 0.1667, 0.4763], ["Si", 0.6667, 0.5, 0.4763], ["Si", 0.8333, 0.8333, 0.4763], ["Si", 0.6667, 1.0, 0.4763], ["Si", 0.8333, 0.3333, 0.4763], ["Si", 0.0, 0.6667, 0.4763], ["Si", 0.0, 0.1667, 0.4763], ["C", 0.1667, 0.6667, 0.4629], ["C", 0.3333, 0.0, 0.4629], ["C", 0.1667, 0.1667, 0.4629], ["C", 0.3333, 0.5, 0.4629], ["C", 0.5, 0.8333, 0.4629], ["C", 0.5, 0.3333, 0.4629], ["C", 0.6667, 0.6667, 0.4629], ["C", 0.8333, 0.0, 0.4629], ["C", 0.6667, 0.1667, 0.4629], ["C", 0.8333, 0.5, 0.4629], ["C", 0.0, 0.8333, 0.4629], ["C", 0.0, 0.3333, 0.4629], ["Si", 0.1667, 0.6667, 0.4227], ["Si", 0.3333, 0.0, 0.4227], ["Si", 0.1667, 0.1667, 0.4227], ["Si", 0.3333, 0.5, 0.4227], ["Si", 0.5, 0.8333, 0.4227], ["Si", 0.5, 0.3333, 0.4227], ["Si", 0.6667, 0.6667, 0.4227], ["Si", 0.8333, 0.0, 0.4227], ["Si", 0.6667, 0.1667, 0.4227], ["Si", 0.8333, 0.5, 0.4227], ["Si", 0.0, 0.8333, 0.4227], ["Si", 0.0, 0.3333, 0.4227], ["C", 1.0, 0.5, 0.4094], ["C", 0.1667, 0.8333, 0.4094], ["C", 0.0, 0.0, 0.4094], ["C", 0.1667, 0.3333, 0.4094], ["C", 0.3333, 0.6667, 0.4094], ["C", 0.3333, 0.1667, 0.4094], ["C", 0.5, 0.5, 0.4094], ["C", 0.6667, 0.8333, 0.4094], ["C", 0.5, 1.0, 0.4094], ["C", 0.6667, 0.3333, 0.4094], ["C", 0.8333, 0.6667, 0.4094], ["C", 0.8333, 0.1667, 0.4094], ["Si", 1.0, 0.5, 0.3691], ["Si", 0.1667, 0.8333, 0.3691], ["Si", 0.0, 0.0, 0.3691], ["Si", 0.1667, 0.3333, 0.3691], ["Si", 0.3333, 0.6667, 0.3691], ["Si", 0.3333, 0.1667, 0.3691], ["Si", 0.5, 0.5, 0.3691], ["Si", 0.6667, 0.8333, 0.3691], ["Si", 0.5, 1.0, 0.3691], ["Si", 0.6667, 0.3333, 0.3691], ["Si", 0.8333, 0.6667, 0.3691], ["Si", 0.8333, 0.1667, 0.3691], ["C", 0.1667, 0.6667, 0.3556], ["C", 0.3333, 0.0, 0.3556], ["C", 0.1667, 0.1667, 0.3556], ["C", 0.3333, 0.5, 0.3556], ["C", 0.5, 0.8333, 0.3556], ["C", 0.5, 0.3333, 0.3556], ["C", 0.6667, 0.6667, 0.3556], ["C", 0.8333, 0.0, 0.3556], ["C", 0.6667, 0.1667, 0.3556], ["C", 0.8333, 0.5, 0.3556], ["C", 0.0, 0.8333, 0.3556], ["C", 0.0, 0.3333, 0.3556], ["H", 0.1667, 0.6667, 0.3328], ["H", 0.3333, 0.0, 0.3328], ["H", 0.1667, 0.1667, 0.3328], ["H", 0.3333, 0.5, 0.3328], ["H", 0.5, 0.8333, 0.3328], ["H", 0.5, 0.3333, 0.3328], ["H", 0.6667, 0.6667, 0.3328], ["H", 0.8333, 0.0, 0.3328], ["H", 0.6667, 0.1667, 0.3328], ["H", 0.8333, 0.5, 0.3328], ["H", 0.0, 0.8333, 0.3328], ["H", 0.0, 0.3333, 0.3328], ["Si", 0.0091, 0.5037, 0.9995], ["Si", 0.1749, 0.8359, 0.0013], ["Si", 0.9985, 0.9898, 0.0003], ["Si", 0.1656, 0.3281, 0.0015], ["Si", 0.3322, 0.6638, 0.0006], ["Si", 0.3287, 0.1689, 0.0013], ["Si", 0.5046, 0.498, 0.9994], ["Si", 0.6715, 0.842, 0.9983], ["Si", 0.4961, 0.9994, 0.0002], ["Si", 0.6646, 0.3345, 0.9995], ["Si", 0.8387, 0.6697, 0.9999], ["Si", 0.834, 0.164, 0.0004], ["C", 0.17, 0.6684, 0.0147], ["C", 0.3349, 0.0051, 0.0143], ["C", 0.1612, 0.1609, 0.0145], ["C", 0.3358, 0.4975, 0.0128], ["C", 0.5009, 0.8331, 0.0123], ["C", 0.4992, 0.3321, 0.0142], ["C", 0.6691, 0.6704, 0.0115], ["C", 0.8367, 0.9995, 0.0139], ["C", 0.6666, 0.1668, 0.0121], ["C", 0.8364, 0.4999, 0.0117], ["C", 0.0048, 0.8306, 0.0143], ["C", 0.0003, 0.3329, 0.013], ["Si", 0.1668, 0.667, 0.054], ["Si", 0.3335, 0.0013, 0.054], ["Si", 0.165, 0.1649, 0.0541], ["Si", 0.3342, 0.4995, 0.0533], ["Si", 0.5003, 0.8331, 0.0531], ["Si", 0.4995, 0.3328, 0.0538], ["Si", 0.6669, 0.6678, 0.0527], ["Si", 0.8341, 0.9996, 0.0536], ["Si", 0.6662, 0.1667, 0.0531], ["Si", 0.8342, 0.5001, 0.0529], ["Si", 0.0011, 0.8329, 0.0539], ["Si", 0.9998, 0.3331, 0.0534], ["C", 0.1667, 0.5, 0.0669], ["C", 0.3333, 0.8333, 0.0669], ["C", 0.1667, 1.0, 0.0669], ["C", 0.3333, 0.3333, 0.0669], ["C", 0.5, 0.6667, 0.0669], ["C", 0.5, 0.1667, 0.0669], ["C", 0.6667, 0.5, 0.0669], ["C", 0.8333, 0.8333, 0.0669], ["C", 0.6667, 1.0, 0.0669], ["C", 0.8333, 0.3333, 0.0669], ["C", 0.0, 0.6667, 0.0669], ["C", 0.0, 0.1667, 0.0669], ["Si", 0.1667, 0.5, 0.1072], ["Si", 0.3333, 0.8333, 0.1072], ["Si", 0.1667, 1.0, 0.1072], ["Si", 0.3333, 0.3333, 0.1072], ["Si", 0.5, 0.6667, 0.1072], ["Si", 0.5, 0.1667, 0.1072], ["Si", 0.6667, 0.5, 0.1072], ["Si", 0.8333, 0.8333, 0.1072], ["Si", 0.6667, 1.0, 0.1072], ["Si", 0.8333, 0.3333, 0.1072], ["Si", 0.0, 0.6667, 0.1072], ["Si", 0.0, 0.1667, 0.1072], ["C", 0.1667, 0.6667, 0.1207], ["C", 0.3333, 0.0, 0.1207], ["C", 0.1667, 0.1667, 0.1207], ["C", 0.3333, 0.5, 0.1207], ["C", 0.5, 0.8333, 0.1207], ["C", 0.5, 0.3333, 0.1207], ["C", 0.6667, 0.6667, 0.1207], ["C", 0.8333, 0.0, 0.1207], ["C", 0.6667, 0.1667, 0.1207], ["C", 0.8333, 0.5, 0.1207], ["C", 0.0, 0.8333, 0.1207], ["C", 0.0, 0.3333, 0.1207], ["Si", 0.1667, 0.6667, 0.1608], ["Si", 0.3333, 0.0, 0.1608], ["Si", 0.1667, 0.1667, 0.1608], ["Si", 0.3333, 0.5, 0.1608], ["Si", 0.5, 0.8333, 0.1608], ["Si", 0.5, 0.3333, 0.1608], ["Si", 0.6667, 0.6667, 0.1608], ["Si", 0.8333, 0.0, 0.1608], ["Si", 0.6667, 0.1667, 0.1608], ["Si", 0.8333, 0.5, 0.1608], ["Si", 0.0, 0.8333, 0.1608], ["Si", 0.0, 0.3333, 0.1608], ["C", 1.0, 0.5, 0.1741], ["C", 0.1667, 0.8333, 0.1741], ["C", 0.0, 0.0, 0.1741], ["C", 0.1667, 0.3333, 0.1741], ["C", 0.3333, 0.6667, 0.1741], ["C", 0.3333, 0.1667, 0.1741], ["C", 0.5, 0.5, 0.1741], ["C", 0.6667, 0.8333, 0.1741], ["C", 0.5, 1.0, 0.1741], ["C", 0.6667, 0.3333, 0.1741], ["C", 0.8333, 0.6667, 0.1741], ["C", 0.8333, 0.1667, 0.1741], ["Si", 1.0, 0.5, 0.2144], ["Si", 0.1667, 0.8333, 0.2144], ["Si", 0.0, 0.0, 0.2144], ["Si", 0.1667, 0.3333, 0.2144], ["Si", 0.3333, 0.6667, 0.2144], ["Si", 0.3333, 0.1667, 0.2144], ["Si", 0.5, 0.5, 0.2144], ["Si", 0.6667, 0.8333, 0.2144], ["Si", 0.5, 1.0, 0.2144], ["Si", 0.6667, 0.3333, 0.2144], ["Si", 0.8333, 0.6667, 0.2144], ["Si", 0.8333, 0.1667, 0.2144], ["C", 0.1667, 0.6667, 0.2279], ["C", 0.3333, 0.0, 0.2279], ["C", 0.1667, 0.1667, 0.2279], ["C", 0.3333, 0.5, 0.2279], ["C", 0.5, 0.8333, 0.2279], ["C", 0.5, 0.3333, 0.2279], ["C", 0.6667, 0.6667, 0.2279], ["C", 0.8333, 0.0, 0.2279], ["C", 0.6667, 0.1667, 0.2279], ["C", 0.8333, 0.5, 0.2279], ["C", 0.0, 0.8333, 0.2279], ["C", 0.0, 0.3333, 0.2279], ["H", 0.1667, 0.6667, 0.2507], ["H", 0.3333, 0.0, 0.2507], ["H", 0.1667, 0.1667, 0.2507], ["H", 0.3333, 0.5, 0.2507], ["H", 0.5, 0.8333, 0.2507], ["H", 0.5, 0.3333, 0.2507], ["H", 0.6667, 0.6667, 0.2507], ["H", 0.8333, 0.0, 0.2507], ["H", 0.6667, 0.1667, 0.2507], ["H", 0.8333, 0.5, 0.2507], ["H", 0.0, 0.8333, 0.2507], ["H", 0.0, 0.3333, 0.2507], ["O", 0.3605, 0.706, 0.6191], ["O", 0.3372, 0.7754, 0.8103], ["O", 0.3088, 0.178, 0.6179], ["B", 0.218, 0.2189, 0.6324], ["O", 0.1328, 0.7548, 0.7204], ["O", 0.0125, 0.8743, 0.6544], ["O", 0.9281, 0.9037, 0.7009], ["O", 0.9021, 0.9644, 0.748], ["B", 0.7174, 0.5558, 0.8305], ["O", 0.9907, 0.3583, 0.9099], ["O", 0.1917, 0.5831, 0.9231], ["O", 0.2518, 0.9659, 0.6642], ["B", 0.9138, 0.9533, 0.7772], ["O", 0.8293, 0.1448, 0.9659], ["B", 0.1963, 0.14, 0.7337], ["Ti", 0.3087, 0.9005, 0.7332], ["O", 0.9145, 0.308, 0.6579], ["O", 0.048, 0.5174, 0.9656], ["O", 0.5468, 0.3651, 0.6605], ["O", 0.4129, 0.8145, 0.7195], ["O", 0.3039, 0.0733, 0.8848], ["O", 0.1824, 0.2507, 0.8321], ["O", 0.1628, 0.8403, 0.6196], ["O", 0.4283, 0.2376, 0.8298], ["O", 0.1905, 0.2126, 0.9244], ["B", 0.4203, 0.1404, 0.8109], ["O", 0.6542, 0.0019, 0.7113], ["B", 0.4201, 0.842, 0.6307], ["O", 0.4674, 0.9892, 0.9659], ["O", 0.4966, 0.0909, 0.7275], ["O", 0.8389, 0.035, 0.9239], ["B", 0.5239, 0.59, 0.7892], ["O", 0.6452, 0.3444, 0.9651], ["O", 0.3181, 0.5428, 0.8434], ["O", 0.6944, 0.8502, 0.6163], ["O", 0.6561, 0.6247, 0.7786], ["O", 0.3255, 0.4642, 0.7479], ["B", 0.9099, 0.1752, 0.8028], ["B", 0.5448, 0.8598, 0.708], ["O", 0.3421, 0.9953, 0.8165], ["B", 0.949, 0.821, 0.9512], ["O", 0.4288, 0.4529, 0.7981], ["O", 0.1648, 0.3055, 0.9667], ["B", 0.3529, 0.6742, 0.7948], ["O", 0.1232, 0.5389, 0.8742], ["Ti", 0.3797, 0.3778, 0.8351], ["O", 0.6312, 0.2986, 0.6199], ["B", 0.3362, 0.9335, 0.952], ["O", 0.8709, 0.256, 0.7861], ["B", 0.026, 0.6347, 0.7327], ["Ti", 0.111, 0.0382, 0.6889], ["O", 0.9089, 0.0525, 0.7946], ["B", 0.2642, 0.9504, 0.9], ["O", 0.48, 0.3647, 0.7417], ["B", 0.0553, 0.2133, 0.8448], ["O", 0.9923, 0.8155, 0.9244], ["O", 0.5074, 0.1284, 0.6582], ["Ti", 0.8372, 0.654, 0.7757], ["B", 0.632, 0.1042, 0.7239], ["O", 0.8306, 0.5867, 0.8163], ["O", 0.7985, 0.6642, 0.6179], ["B", 0.2124, 0.4771, 0.759], ["O", 0.6037, 0.5277, 0.8435], ["B", 0.2199, 0.2298, 0.9532], ["Ti", 0.8978, 0.3776, 0.7574], ["B", 0.1811, 0.5821, 0.9513], ["O", 0.7389, 0.2328, 0.7344], ["B", 0.0378, 0.7324, 0.9086], ["O", 0.86, 0.6938, 0.9654], ["O", 0.1561, 0.818, 0.8917], ["B", 0.7844, 0.017, 0.9507], ["B", 0.9351, 0.4378, 0.6474], ["O", 0.9998, 0.6062, 0.7611], ["B", 0.6659, 0.6232, 0.6307], ["O", 0.3112, 0.65, 0.9662], ["O", 0.2335, 0.5671, 0.7815], ["O", 0.3024, 0.1785, 0.9662], ["O", 0.9791, 0.5868, 0.9087], ["O", 0.49, 0.6981, 0.7912], ["B", 0.3934, 0.9928, 0.6603], ["O", 0.9893, 0.4904, 0.6208], ["O", 0.6857, 0.6926, 0.6571], ["B", 0.8703, 0.1798, 0.6443], ["O", 0.4902, 0.968, 0.6152], ["B", 0.2251, 0.5442, 0.8594], ["O", 0.9464, 0.2189, 0.8304], ["O", 0.3038, 0.8898, 0.7703], ["O", 0.5354, 0.5343, 0.6184], ["O", 0.5447, 0.5321, 0.6929], ["O", 0.5814, 0.7739, 0.6919], ["B", 0.1369, 0.8872, 0.6448], ["B", 0.5987, 0.4446, 0.6846], ["Ti", 0.579, 0.2777, 0.7537], ["O", 0.8977, 0.5156, 0.6651], ["O", 0.1769, 0.1743, 0.6589], ["O", 0.8608, 0.0616, 0.6581], ["O", 0.9838, 0.0055, 0.6145], ["B", 0.5586, 0.2615, 0.6456], ["O", 0.3728, 0.3717, 0.8761], ["B", 0.5609, 0.3903, 0.9511], ["O", 0.7476, 0.4264, 0.7664], ["Ti", 0.8513, 0.9038, 0.6419], ["O", 0.4971, 0.1837, 0.7854], ["O", 0.7092, 0.4457, 0.6995], ["Ti", 0.9998, 0.1997, 0.9093], ["B", 0.3531, 0.3541, 0.7513], ["O", 0.8555, 0.7243, 0.7369], ["O", 0.2449, 0.2125, 0.7586], ["O", 0.9928, 0.9558, 0.9652], ["O", 0.5164, 0.478, 0.9649], ["B", 0.067, 0.519, 0.9046], ["O", 0.2044, 0.8521, 0.9664], ["O", 0.515, 0.3445, 0.9244], ["B", 0.3265, 0.886, 0.7995], ["O", 0.0313, 0.1738, 0.8733], ["O", 0.9333, 0.845, 0.7876], ["B", 0.5963, 0.6655, 0.682], ["O", 0.3426, 0.9666, 0.9244], ["Ti", 0.3597, 0.2497, 0.9007], ["B", 0.892, 0.8603, 0.7292], ["O", 0.8252, 0.1657, 0.6168], ["O", 0.2204, 0.0305, 0.723], ["O", 0.1768, 0.3087, 0.6184], ["O", 0.9408, 0.5114, 0.7153], ["O", 0.695, 0.8831, 0.9638], ["O", 0.0781, 0.4069, 0.7474], ["O", 0.4026, 0.8679, 0.6586], ["B", 0.8507, 0.4908, 0.693], ["O", 0.1304, 0.1788, 0.7133]]}, "definitions": "The barrier for holes is the channel's valence edge less the insulator's, and that for electrons is the insulator's conduction edge less the channel's. By our own rule, the glass's valence edge passes over one filled level for every 20 anions, which in oxides usually puts it 0.2 to 0.7 eV under the highest, and with nitrogen can put it further. Its conduction edge passes over up to as many empty levels that are spread over fewer than ten atoms.", "run_times": ["r²SCAN and HSE06 on the channel's crystal (8 atoms): 8 s on 16 vCPUs (Intel Xeon).", "melt, quench and vibrations of the glass with PET-MAD, 6 runs (130 atoms): 1,421 to 1,975 s each on 4 vCPUs (Intel Xeon).", "r²SCAN relaxation of the glass in the DFT code, 6 runs (130 atoms): 247 to 1,695 s each on 16 vCPUs (AMD EPYC, Intel Xeon).", "levels of the glass in the DFT code, once with HSE06 and twice with dielectric-dependent PBE0, 6 runs (130 atoms): 277 to 676 s each on 16 vCPUs (AMD EPYC).", "melt and quench of the insulator on the channel with PET-MAD, 10 runs (297 atoms): 722 to 1,827 s each on 16 vCPUs (AMD EPYC, Intel Xeon).", "r²SCAN relaxation of the stack in the DFT code, 10 runs (393 atoms): 188 to 822 s each on 16 vCPUs (AMD EPYC, Intel Xeon)."]}